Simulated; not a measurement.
{"material": "amorphous Zn₅₂Ge₂₈W₂₀ oxide", "nominal_atomic_percent": {"Ge": 10.45, "O": 62.69, "W": 7.46, "Zn": 19.4}, "how_its_cells_were_made": "The learned potential PET-MAD-S 1.6 cooled 6 melts of about 100 atoms (starting temperature 3000 to 3400 K) at 65 to 76 K/ps, with its pressure corrected to DFT's, to 45% of their starting temperature, and then to 300 K in a few ps. VASP, in r²SCAN+rVV10 without spin, then relaxed each glass's atoms and volume at 0 K. Springs kept the hot anions from pairing. So fast a quench leaves more disorder than a real glass has, and the composition may really crystallise or unmix.", "cell": "Number 1 of 6. One cell's values scatter about the glass's.", "atoms_in_the_cell": {"Ge": 11, "O": 62, "W": 7, "Zn": 19}, "structure": {"method": "A learned potential's quench, last relaxed in r²SCAN+rVV10 by our DFT code.", "cubic_cell_side_angstrom": 10.912, "positions_angstrom": {"Ge": [[10.9, 7.6, 9.72], [1.88, 8.78, 1.29], [4.93, 1.54, 2.64], [7.15, 5.62, 10.29], [7.01, 1.73, 8.75], [9.12, 4.26, 8.37], [3.9, 4.92, 2.73], [8.21, 0.57, 0.32], [4.52, 10.16, 4.79], [5.38, 3.9, 5.53], [10.89, 4.25, 5.89]], "O": [[4.39, 8.41, 4.65], [7.85, 4.72, 4.11], [3.23, 5.13, 8.27], [2.44, 1.18, 10.12], [8.77, 1.43, 5.21], [8.55, 10.07, 10.31], [10.76, 4.31, 1.1], [3.84, 3.2, 6.12], [7.74, 0.43, 7.84], [0.31, 10.72, 9.09], [10.61, 4.48, 9.21], [0.62, 2.76, 5.19], [4.39, 1.16, 1.03], [1.05, 7.55, 5.49], [10.89, 1.49, 7.29], [5.46, 0.02, 3.47], [6.87, 1.45, 10.52], [10.01, 10.12, 6.3], [1.71, 7.85, 2.77], [8.29, 2.9, 9.0], [4.68, 7.16, 9.42], [10.11, 8.34, 8.34], [7.56, 9.89, 4.61], [5.76, 4.56, 10.11], [5.23, 10.8, 6.25], [9.54, 6.87, 10.56], [3.51, 1.93, 3.59], [2.66, 0.36, 7.45], [7.99, 5.63, 8.67], [4.41, 6.45, 2.09], [1.29, 2.15, 1.94], [5.06, 4.93, 4.12], [6.83, 7.23, 10.87], [8.85, 6.92, 5.93], [3.3, 8.25, 7.28], [2.34, 4.83, 3.54], [7.66, 0.31, 1.96], [9.32, 4.06, 6.65], [0.33, 0.39, 4.14], [4.74, 10.0, 9.26], [6.32, 8.18, 7.41], [6.39, 2.49, 5.32], [2.13, 4.15, 10.61], [3.39, 8.65, 0.4], [9.71, 6.67, 2.77], [1.7, 2.9, 8.33], [9.51, 2.69, 3.02], [9.68, 1.59, 0.38], [5.46, 2.33, 8.24], [5.94, 5.03, 6.77], [5.95, 8.79, 2.05], [6.37, 2.54, 2.49], [2.81, 10.47, 4.7], [7.89, 4.68, 0.66], [1.29, 6.61, 9.09], [0.57, 8.57, 0.13], [1.99, 10.48, 1.59], [4.21, 3.72, 1.53], [1.11, 5.07, 6.91], [8.76, 8.9, 2.09], [7.29, 7.36, 3.76], [10.5, 5.28, 4.54]], "W": [[1.65, 4.64, 8.99], [10.4, 0.85, 5.63], [10.54, 2.66, 1.61], [4.77, 8.49, 8.3], [1.49, 1.03, 8.57], [8.68, 6.25, 4.19], [7.33, 9.6, 2.85]], "Zn": [[6.16, 3.44, 0.79], [8.4, 8.34, 0.23], [2.05, 0.58, 3.17], [7.11, 0.43, 5.95], [5.37, 7.24, 3.55], [4.94, 7.53, 0.54], [2.05, 6.82, 7.04], [4.27, 1.44, 6.94], [3.68, 10.57, 0.05], [2.28, 8.64, 4.53], [1.0, 6.31, 3.69], [10.38, 8.16, 6.41], [7.19, 6.53, 7.01], [2.91, 2.53, 0.63], [7.72, 2.72, 3.91], [9.39, 10.24, 8.45], [2.48, 3.18, 4.7], [9.46, 5.7, 1.15], [4.99, 4.32, 8.38]]}}, "density": {"method": "The volume that VASP's r²SCAN+rVV10 gave after the learned potential's quench.", "known_error": "It was 4% from the measured density (root mean square) in 45 oxide glasses and dense films.", "g_per_cm3": 5.52}, "thermal_conductivity": {"method": "Calculated by the harmonic theory of Allen and Feldman, in r²SCAN+rVV10 without spin, by our plane-wave PAW DFT code. That relaxed the cell's atoms again at its volume, to 0.003 eV/Å, and found its force constants by perturbation theory, at 500 eV and Γ. They were interpolated to 4×4×4 wavevectors, with the long-ranged forces of the Born charges. A mode's diffusivity sums its couplings to the others by the heat flux, and we gave that sum's delta function a Gaussian's standard deviation of 1 meV, which is four spacings of the lower half of the modes. The modes have Bose–Einstein statistics, and the structure is frozen at every temperature. Anharmonicity, the long free paths of sound waves, any electrons' heat and a film's interfaces are left out.", "known_error": "It usually reads low, and it failed its check on films. For about 55 bulk oxide glasses at room temperature, it gave a median 0.8 of the measured value, and 0.65 to 1.1 for eight in ten. About a quarter of those were measured as diffusivities, which we multiplied by our own heat capacities. For 19 oxide and nitride films the median was 0.8 too, but that range was 0.5 to 1.6, and it predicted the changes between one laboratory's films no better than assuming none. In–Zn and In–Ga–Zn oxides read 0.45 to 0.75, and no oxide of Hf or Zr could be checked. Other temperatures are nearly unchecked, and the cold values can be much lower still, as Si₃N₄'s was at 100 K.", "at_300_k_w_per_m_k": 0.629, "along_x_y_and_z_at_300_k_w_per_m_k": [0.594, 0.679, 0.615], "by_temperature_w_per_m_k": {"100 K": 0.386, "150 K": 0.489, "200 K": 0.553, "250 K": 0.597, "300 K": 0.629, "400 K": 0.671, "500 K": 0.695, "600 K": 0.71}}, "dielectric_response": {"method": "Perturbation theory in r²SCAN+rVV10 by our DFT code, on a shifted 2×2×2 mesh, with the ions' part from the harmonic modes at Γ. One soft mode can dominate that part in a cell.", "known_error": "These weren't themselves checked against measurements. In 356 oxide cells both constants were a median 2% above those of a method in VASP, whose static constant erred by about 25% against measured oxides. That one was 1.6 to 1.8 times too high for five of nine films with much La or Zr, and only 0.4 to 0.6 of the four highest measured constants, those of Nb₂O₅, SrTa₂O₆, LaLuO₃ and a bismuth borate.", "electronic_dielectric_constant": 3.57, "static_dielectric_constant": 11.3, "mean_born_charges_e": {"Ge": 3.39, "O": -1.86, "W": 4.89, "Zn": 2.3}}, "run_times": ["r²SCAN+rVV10 relaxation, perturbation theory with a field and Allen–Feldman sums in our DFT code (99 atoms): 585 s on 16 vCPUs (AMD EPYC)."]}